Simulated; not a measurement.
{"formula": "Sc6Co5Al", "space_group": "Immm", "property": "plasma frequency and Fermi velocity", "method": {"name": "r²SCAN", "program": "The DFT code and BoltzTraP2 26.3.1", "known_error": "In our tests on 28 metals, its plasma frequencies missed the measured ones by 13% in the median and were mostly too high, most of all in the magnets Fe and FeSn, at 1.7 and 2.6 times the measured."}, "notes": ["BoltzTraP2 interpolated the bands from 1178 irreducible k-points. The sums over the Fermi surface are at 300 K, without spin–orbit coupling. The plasma frequency is Drude's, unscreened. All electrons are taken to have one mean free path λ, which isn't calculated. Correlations that make electrons heavier are left out.", "These are the figures of the magnetic order that is given, and can change much with that order.", "The remaining notes are on the crystal's structure and ground state.", "r²SCAN puts the magnetic metals Cr, Fe and Co too low in energy beside many of their compounds, so one that has been made can seem unstable, most of all where that element is among its competing phases.", "r²SCAN can give a metal moments that are too large, or that the real one lacks, and can choose the wrong order."], "values": {"plasma_frequency_eV": 3.35, "rms_fermi_velocity_1e5_m_per_s": 3.57, "resistivity_times_mean_free_path_1e-16_ohm_m2": 18.7, "lowest_plasma_frequency_eV": 2.56, "highest_plasma_frequency_eV": 3.74, "resistivity_times_mean_free_path_along_best_axis_1e-16_ohm_m2": 14.7, "resistivity_times_mean_free_path_along_worst_axis_1e-16_ohm_m2": 33.3, "spin_polarisation_of_current_percent": 72}, "structure": {"cell": {"a": 4.519, "b": 6.451, "c": 13.529}, "sites": [["Sc", "4g", 0, 0.2315, 0], ["Sc", "8l", 0, 0.2588, 0.3273], ["Co", "2b", 0, 0.5, 0.5], ["Co", "4i", 0, 0, 0.1668], ["Co", "4j", 0.5, 0, 0.3404], ["Al", "2c", 0.5, 0.5, 0]], "relaxed_in": "r²SCAN", "starting_structure": "a calculated one from the Alexandria database"}, "ground_state": {"method": "r²SCAN", "program": "dft", "energy_above_hull_meV_per_atom": 26, "magnetic_order": "ferromagnetic"}, "notes_on_the_results": {"notes": ["The plasma frequency is 3.74 eV along b, 3.62 along a and 2.56 along c, with a root mean square of 3.35.", "The resistivity times λ is 14.7 × 10⁻¹⁶ Ω m² along b, 16.1 along a and 33.3 along c, with a harmonic mean of 18.7.", "The mean plasma frequency is 3.11 eV for the majority spin and 1.25 eV for the minority spin, which add in squares. In these sums the two spins have 0.28 and 0.28 states per eV and atom, with root-mean-square velocities of 4.70 and 1.88 × 10⁵ m/s. With one relaxation time, the current's spin polarisation is 72%, in favour of the majority spin."]}, "run_times": {"this_property": ["r²SCAN single point with band energies, 9 runs (12 atoms, 576 k-points, spin-polarised): from 28 s (bands at 188 k-points) to 61 s (bands at 320 k-points) on 16 vCPUs (AMD EPYC), summing to 6.9 min.", "BoltzTraP2, band interpolation and Boltzmann transport, 4 runs (12 atoms, 13 bands): from 4 s (77 irreducible k-points) to 12 s (1,178 irreducible k-points) on 4 vCPUs (AMD EPYC), summing to 27 s.", "Together these used 1.9 vCPU-hours."]}}